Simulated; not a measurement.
{"formula": "Ba2SeS", "space_group": "R-3m", "property": "point defect", "of": {"defect": "S vacancy"}, "method": {"name": "HSE06 supercell at one k-point, with the atoms held where r²SCAN+rVV10 left them after a search in PBEsol, and corrected for its size", "program": "VASP 6.6.1, with our DFT code for the band gap and the permittivities, and pydefect 0.10.1 for the correction", "known_error": "Seven anion vacancies' levels were 0.5 eV from measured ones on average."}, "notes": ["Charges from +2 to 0 were calculated, in a supercell of 48 atoms whose images lie 12.2 Å apart. There, at one mean-value k-point, away from Γ, VASP relaxed five defect structures with PBEsol, and then, with r²SCAN+rVV10, the best at each charge that the defect held. A relaxation stops, often at its first step in the second functional, once it is predicted to gain under 4 meV more in the first or 8 meV in the second, and that gain is counted. One that runs out of steps may have up to 50 meV left. The size correction (after Kumagai and Oba) uses a static permittivity of 12.3 to 12.4 by axis.", "The remaining notes are on the crystal's structure and ground state.", "The gap in r²SCAN+rVV10 is typically 20 to 30% too narrow, by our tests."], "caution": "Some of these results are doubtful; see the notes after them.", "structure": {"cell": {"a": 4.595, "c": 22.526}, "sites": [["Ba", "6c", 0, 0, 0.2473], ["Se", "3a", 0, 0, 0], ["S", "3b", 0, 0, 0.5]], "relaxed_in": "r²SCAN+rVV10", "starting_structure": "a calculated one from the Alexandria database"}, "values": {"host_band_gap_eV": 2.9, "stable_charges": [2, 1, 0], "further_charges_may_be_stable": true, "transition_levels": [{"charges": "+2/+1", "above_valence_band_eV": 1.67, "below_conduction_band_eV": 1.23}, {"charges": "+1/0", "above_valence_band_eV": 2.81, "below_conduction_band_eV": 0.09}]}, "ground_state": {"method": "r²SCAN+rVV10", "program": "our DFT code", "energy_above_hull_meV_per_atom": 4, "magnetic_order": "none"}, "notes_on_the_results": {"notes": ["VASP then ran HSE06 on three of the defect's structures and on the perfect cell, with the atoms held. Those are the states that were stable in r²SCAN or might become so, and the hybrid hasn't tested any other charge. The valence-band top is the perfect cell's highest level, moved by r²SCAN's step from its k-point to the true top, and the gap of 2.9 eV is HSE06's by our DFT code.", "As the Fermi level rises through the gap, the defect's charge goes from +2 to +1, then 0. (+2/+1) lies 1.67 eV above the valence-band top and 1.23 eV below the conduction-band bottom. (+1/0) lies 2.81 eV above the valence-band top and 0.09 eV below the conduction-band bottom. No negative state was found to be stable in the gap.", "Counting from the valence-band top, the study from r²SCAN+rVV10's energies, in the same gap, has (+2/+1) at 1.53 eV; (+1/0) at 2.81 eV.", "At a charge of +2, its 6 nearest Ba (at first 3.21 Å away) move about 0.2 Å outwards. At a charge of +1, with one unpaired electron and 74% of the atoms' spin on six Ba, its 6 nearest Ba (at first 3.21 Å away) move about 0.1 Å outwards. At a charge of 0, its 6 nearest Ba (at first 3.21 Å away) move by under 0.05 Å on average.", "No run was made at a negative charge, since the search stops where PBEsol shows no level of the defect's own for more electrons, so such a state isn't ruled out.", "HSE06 often makes so wide a gap too narrow, by a few tenths of an eV or, in the widest, by over 2 eV, so levels may lie further from one edge or both than is given, and one just inside the true gap may be missed."]}, "run_times": {"this_property": ["Our DFT code, r²SCAN single point, 2 runs (4 atoms): 4 s (64 k-points) and 5 s (256 k-points) on 4 vCPUs (AMD EPYC).", "Our DFT code, r²SCAN single point with band energies, 2 runs (4 atoms, 64 k-points): 5 s (bands at 9 k-points) and 6 s (bands at 48 k-points) on 4 vCPUs (AMD EPYC).", "Our DFT code, HSE06 single point (4 atoms, 64 k-points): 10 s on 16 vCPUs (Intel Xeon).", "Our DFT code, r²SCAN single point with band energies (4 atoms, 196 k-points, bands at 4 k-points): 10 s on 4 vCPUs (Intel Xeon).", "Our DFT code, r²SCAN DFPT Γ-point phonons, permittivity and Born charges with their ground state (4 atoms, 108 k-points, further k-points of its own for the field's response): 57 s on 4 vCPUs (Intel Xeon).", "pydefect, finite-size charge corrections, 7 runs: 2 to 3 s each on 4 vCPUs, summing to 15 s.", "Its runs, timed or not, include those on the perfect crystal, and the semilocal search for the defect's structures."]}}